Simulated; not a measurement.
{"material": "Fm-3m Rh(100) on P4₂/mnm CoGa₃(001)", "family": "joints between two conductors", "design": {"substrate": "CoGa3", "film": "Rh", "fit": 1}, "method": "One abrupt interface between two stoichiometric slabs in vacuum, at 0 K, with the film strained to the substrate. Indices are on the axes of each space group's standard setting. Each crystal was relaxed beforehand in r²SCAN+rVV10 in VASP. The learned potential PET-MAD ranked its faces and endings, and with D3 chose the arrangement, and but for magnetic metals and some other magnets set the film's thinning and inner displacements and each slab's far face, which DFT holds as they are. r²SCAN+rVV10 in our DFT code (PAW, 480 eV, dipole correction) relaxed up to 6 Å on each side of the interface, and the same atoms of each slab alone, for up to three pairs of endings. The values are those of the pair with the highest work of separation less the cost of its two cuts, which is the potential's less what the bare slabs gain in DFT.", "check_against_measurements": {"summary": "The works were compared with published values for 30 pairs. The 6 pairs of solid elements, whose values rest on estimated surface energies, were 0.27 J/m² off (root mean square), but the 24 of a metal on a carbide, nitride or boride, mostly measured as liquid drops and then raised by 28% (the median by which the solid metals' calculated surface energies exceed their liquids' measured surface tensions), were 1.3 J/m² too high on average, and their differences hardly beat predicting none (1.15 against 1.26 J/m²). The work functions of 41 faces, nearly all of elements, were 0.31 eV off, and 0.11 eV too low on average. Works between other compounds, and the distance, are unchecked. About a fifth of the library was added after this comparison: most of its magnets, ordered alloys and semimetals, every crystal of over 24 atoms, and those with Pr, Nd or a noble gas.", "properties": {"work of separation": {"bar": "missed, with an error in a change of 1.18 J/m², against a bar of 0.45 and 1.44 for predicting no change", "least_change_taken_as_resolved": "1.45 J/m²"}, "contact potential": {"bar": "missed, with an error in a change of 0.41 eV, against a bar of 0.30 and 0.82 for predicting no change", "least_change_taken_as_resolved": "0.45 eV"}}}, "warnings": ["Nothing tests how far the two crystals would react in time, or whether this interface could be grown. Other faces, endings or oxygen contents can give very different values."], "substrate": {"formula": "CoGa3", "space_group": "P4_2/mnm", "lattice_lengths_A": [6.161, 6.161, 6.355], "face": "(001)", "cells_in_the_ending": 1, "outer_planes_before_relaxing": "Ga₄, Co₂Ga₂ at 1.6 Å", "on_the_relaxed_bare_face": "each element's outermost atom lies at a depth of 0.0 Å for Ga and 1.4 Å for Co", "bare_work_function_eV": 4.15}, "film": {"formula": "Rh", "space_group": "Fm-3m", "lattice_lengths_A": [3.795, 3.795, 3.795], "face": "(100)", "cells_in_the_ending": 1, "outer_planes_before_relaxing": "Rh, Rh at 1.9 Å", "note": "The lattice lengths are the unstrained crystal's, and the bare levels the strained film's.", "bare_work_function_eV": 5.15}, "fit": "5 cells of Rh(100) on 1 of CoGa₃(001), with [031] along [100], in 38.0 Å² and 67 atoms; the film is strained by +2.7% and +2.7% in the plane and −2.3% along its normal", "values": {"work_of_separation_J_per_m2": 5.16, "shortest_distance_across_A": 2.43, "contact_potential_eV": 1.0}, "standard_errors": {}, "definitions": {"work_of_separation_J_per_m2": "The energy to part the interface into two relaxed slabs, with the film still strained.", "shortest_distance_across_A": "The shortest distance between an atom of the substrate and one of the film.", "contact_potential_eV": "The film's work function less the substrate's, on the bare faces that join."}, "search": ["the learned potential PET-MAD, with D3's dispersion, relaxed 32 placings of 3 pairs of endings, and has a work of separation of 4.97 J/m² for this one", "CoGa₃ ends, before relaxing and in one cell of its face, in Ga₄, Co₂Ga₂ at 1.6 Å"], "other_endings": ["in the same DFT with CoGa₃ ending in Ga₂, Co₂Ga₂ at 1.6 Å (the cut goes through a plane of Ga₄, and leaves it partly filled, with Ga₂), which ranks 0.46 J/m² behind: contact potential +0.99 eV and work of separation 4.69 J/m², with a bare work function of 4.17 eV for CoGa₃ and Rh–Ga nearest across (its joined cell's furthest atom, of Ga, moved 1.03 Å; less sure, for the start of a reaction or of mixing)", "in the same DFT with CoGa₃ ending in Co₂Ga₂, Ga₄ at 1.6 Å, which ranks 0.74 J/m² behind: contact potential +0.47 eV and work of separation 4.45 J/m², with a bare work function of 4.69 eV for CoGa₃ and Rh–Ga nearest across (its joined cell's furthest atom, of Ga, moved 1.49 Å; less sure, for a rearranged joined cell)"], "bonding": "shortest distance across 2.43 Å (Rh–Ga, the film's atom first); contacts within 1.17 times their covalent radii and 0.7 Å of both atoms' shortest: Rh–Ga 52.7 per nm² at 2.43–2.77 Å", "structure": {"cell_A": [[6.161, 0.0, 0.0], [0.0, 6.161, 0.0], [0.0, 0.0, 38.4]], "symbols": "Co Co Ga Ga Ga Ga Ga Ga Co Co Ga Ga Ga Ga Ga Ga Co Co Ga Ga Ga Ga Ga Ga Co Co Ga Ga Ga Ga Ga Ga Rh Rh Rh Rh Rh Rh Rh Rh Rh Rh Rh Rh Rh Rh Rh Rh Rh Rh Rh Rh Rh Rh Rh Rh Rh Rh Rh Rh Rh Rh Rh Rh Rh Rh Rh", "substrate_atoms": 32, "positions_from_the_learned_potential_A": [[5.24, 5.24, 7.64], [0.91, 0.92, 7.65], [0.01, 3.08, 7.26], [3.07, 6.16, 7.26], [1.01, 5.15, 8.96], [5.14, 1.02, 8.95], [4.02, 4.02, 9.11], [2.15, 2.14, 9.1], [4.03, 2.13, 10.69], [2.13, 4.03, 10.7], [0.0, 3.07, 10.62], [3.08, 6.16, 10.62], [2.15, 2.15, 12.23], [4.01, 4.01, 12.23], [5.23, 0.93, 12.31], [0.93, 5.23, 12.31], [5.21, 5.21, 13.86], [0.96, 0.96, 13.86], [6.16, 3.08, 13.87], [3.08, 6.16, 13.78], [1.04, 5.31, 15.41], [5.11, 0.86, 15.4], [3.95, 4.18, 15.55], [2.23, 2.0, 15.54], [4.02, 2.1, 17.01], [2.14, 4.06, 17.0], [0.01, 3.08, 16.7], [3.09, 0.0, 18.13], [1.9, 2.36, 18.55], [4.27, 3.81, 18.55], [5.56, 1.19, 18.54], [0.61, 4.98, 18.53], [2.47, 4.32, 31.14], [3.09, 0.0, 29.4], [3.7, 1.85, 27.55], [3.09, 0.0, 25.7], [3.7, 1.84, 23.85], [3.09, 0.0, 22.01], [3.73, 1.82, 20.11], [3.71, 1.85, 31.14], [4.32, 3.7, 29.4], [4.94, 5.55, 27.55], [4.32, 3.7, 25.7], [4.93, 5.54, 23.85], [4.31, 3.69, 22.03], [4.91, 5.55, 20.11], [0.01, 3.08, 31.14], [0.62, 4.93, 29.4], [1.24, 0.62, 27.55], [0.62, 4.93, 25.7], [1.24, 0.63, 23.85], [0.62, 4.95, 22.04], [1.26, 0.62, 20.11], [1.24, 0.62, 31.14], [1.85, 2.47, 29.4], [2.47, 4.32, 27.55], [1.86, 2.47, 25.7], [2.47, 4.32, 23.85], [1.87, 2.48, 22.03], [2.45, 4.34, 20.1], [4.94, 5.55, 31.14], [5.55, 1.23, 29.4], [0.01, 3.08, 27.55], [5.55, 1.24, 25.7], [0.01, 3.09, 23.85], [5.55, 1.22, 22.04], [0.01, 3.08, 20.21]], "relaxed_positions_A": [[5.24, 5.24, 7.64], [0.91, 0.92, 7.65], [0.01, 3.08, 7.26], [3.07, 6.16, 7.26], [1.01, 5.15, 8.96], [5.14, 1.02, 8.95], [4.02, 4.02, 9.11], [2.15, 2.14, 9.1], [4.03, 2.13, 10.69], [2.13, 4.03, 10.7], [0.0, 3.07, 10.62], [3.08, 6.16, 10.62], [2.15, 2.15, 12.23], [4.01, 4.01, 12.23], [5.23, 0.93, 12.31], [0.93, 5.23, 12.31], [5.21, 5.2, 13.86], [0.96, 0.96, 13.86], [6.16, 3.08, 13.89], [3.08, 6.16, 13.82], [1.04, 5.32, 15.42], [5.12, 0.85, 15.42], [3.96, 4.18, 15.57], [2.21, 1.99, 15.56], [4.02, 2.1, 17.0], [2.15, 4.07, 17.0], [0.0, 3.08, 16.68], [3.09, 0.0, 18.13], [1.9, 2.38, 18.55], [4.28, 3.79, 18.56], [5.56, 1.2, 18.54], [0.61, 4.97, 18.54], [2.47, 4.32, 31.14], [3.09, 0.0, 29.4], [3.7, 1.85, 27.55], [3.09, 0.0, 25.7], [3.7, 1.85, 23.85], [3.09, 0.0, 22.03], [3.73, 1.82, 20.12], [3.7, 1.85, 31.14], [4.32, 3.7, 29.4], [4.93, 5.55, 27.55], [4.32, 3.7, 25.7], [4.93, 5.55, 23.85], [4.31, 3.69, 22.03], [4.91, 5.55, 20.12], [0.01, 3.08, 31.14], [0.62, 4.93, 29.4], [1.24, 0.62, 27.55], [0.62, 4.93, 25.7], [1.24, 0.62, 23.85], [0.62, 4.94, 22.04], [1.27, 0.62, 20.12], [1.24, 0.62, 31.14], [1.85, 2.47, 29.4], [2.47, 4.32, 27.55], [1.85, 2.47, 25.7], [2.47, 4.32, 23.85], [1.86, 2.48, 22.03], [2.44, 4.35, 20.12], [4.94, 5.55, 31.14], [5.55, 1.24, 29.4], [0.01, 3.09, 27.55], [5.55, 1.24, 25.7], [0.01, 3.08, 23.85], [5.55, 1.23, 22.04], [0.01, 3.08, 20.21]], "largest_force_eV_per_A": 0.037}, "run_times": ["structure search with the learned potential PET-MAD and D3 (67 atoms): 220 s on 16 vCPUs (AMD EPYC).", "r²SCAN+rVV10 relaxation of a slab in our DFT code, 7 runs (32 to 67 atoms): 42 to 309 s each on 16 vCPUs (AMD EPYC, Intel Xeon).", "r²SCAN+rVV10 single point of a slab in our DFT code, 7 runs (32 to 67 atoms): 15 to 248 s each on 16 vCPUs (AMD EPYC, Intel Xeon)."]}